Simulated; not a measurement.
{"formula": "Mg2SiO4", "space_group": "Pnma", "property": "shifts of the vibrations at Γ with pressure", "method": {"name": "harmonic modes at Γ, from force constants by perturbation theory in r²SCAN, in cells with 2% less and more volume, with the shape and atoms relaxed", "program": "Our DFT code, with our own scripts for the modes and their slopes", "known_error": "In our tests on 14 insulators without moments, half of 62 measured slopes, all under 10 cm⁻¹ per GPa, were met within 0.4, and nine in ten within 1.1."}, "notes": ["A Grüneisen parameter is −d ln ν/d ln V, and a slope is that times the frequency over the bulk modulus, both at zero pressure and 0 K.", "In our tests, two codes' Grüneisen parameters differed by up to 0.15 for lines above 170 cm⁻¹, and mostly by up to 0.4 for those from 90 to 150, and none under 90 was compared. For a line near 90 cm⁻¹ that pressure softens fast, they were −5.9 and −4.4.", "Polar modes are taken at their transverse frequencies.", "The remaining notes are on the crystal's structure and ground state.", "The gap in r²SCAN is typically 20 to 30% too narrow, by our tests."], "caution": "The crystal's structure or ground state is in some doubt; see the notes after the results.", "structure": {"cell": {"a": 10.184, "b": 5.974, "c": 4.752}, "sites": [["Mg", "4a", 0, 0, 0], ["Mg", "4c", 0.2232, 0.25, 0.4913], ["Si", "4c", 0.4062, 0.25, 0.9259], ["O", "4c", 0.0535, 0.25, 0.7221], ["O", "4c", 0.4085, 0.25, 0.2659], ["O", "8d", 0.163, 0.5326, 0.2764]], "relaxed_in": "r²SCAN", "starting_structure": "a measured one from the Crystallography Open Database"}, "values": {"highest_mode_slope_cm-1_per_GPa": 5.2, "highest_mode_gruneisen_parameter": 0.68, "least_gruneisen_parameter_of_modes_from_50_cm-1": 0.03, "modes": [{"frequency_cm-1": 103, "symmetry": "Au", "allowed_in": "neither Raman nor infrared", "gruneisen_parameter": 2.3, "slope_cm-1_per_GPa": 1.9, "kinetic_energy_and_motion": "O 41%, Mg 38%, Si 21%; shifts SiO₄ groups"}, {"frequency_cm-1": 145, "symmetry": "B3u", "allowed_in": "infrared", "gruneisen_parameter": 1.8, "slope_cm-1_per_GPa": 2.0, "kinetic_energy_and_motion": "O 46%, Mg 31%, Si 23%; shifts SiO₄ groups"}, {"frequency_cm-1": 178, "symmetry": "B3g", "allowed_in": "Raman", "gruneisen_parameter": 0.78, "slope_cm-1_per_GPa": 1.1, "kinetic_energy_and_motion": "O 45%, Mg 42%"}, {"frequency_cm-1": 187, "symmetry": "Ag", "allowed_in": "Raman", "gruneisen_parameter": 1.45, "slope_cm-1_per_GPa": 2.1, "kinetic_energy_and_motion": "Mg 46%, O 40%"}, {"frequency_cm-1": 189, "symmetry": "Au", "allowed_in": "neither Raman nor infrared", "gruneisen_parameter": 0.03, "slope_cm-1_per_GPa": 0.0, "kinetic_energy_and_motion": "Mg 58%, O 33%"}, {"frequency_cm-1": 193, "symmetry": "B1g", "allowed_in": "Raman", "gruneisen_parameter": 2.48, "slope_cm-1_per_GPa": 3.7, "kinetic_energy_and_motion": "O 55%, Mg 26%, Si 19%"}, {"frequency_cm-1": 202, "symmetry": "B2u", "allowed_in": "infrared", "gruneisen_parameter": 0.19, "slope_cm-1_per_GPa": 0.3, "kinetic_energy_and_motion": "Mg 80%, O 17%"}, {"frequency_cm-1": 203, "symmetry": "B1u", "allowed_in": "infrared", "gruneisen_parameter": 2.03, "slope_cm-1_per_GPa": 3.2, "kinetic_energy_and_motion": "O 45%, Mg 36%, Si 19%; shifts SiO₄ groups"}, {"frequency_cm-1": 222, "symmetry": "B2g", "allowed_in": "Raman", "gruneisen_parameter": 1.33, "slope_cm-1_per_GPa": 2.3, "kinetic_energy_and_motion": "O 44%, Si 33%, Mg 23%; shifts SiO₄ groups"}, {"frequency_cm-1": 229, "symmetry": "Ag", "allowed_in": "Raman", "gruneisen_parameter": 0.74, "slope_cm-1_per_GPa": 1.3, "kinetic_energy_and_motion": "O 46%, Si 37%, Mg 18%; shifts SiO₄ groups"}, {"frequency_cm-1": 247, "symmetry": "B3g", "allowed_in": "Raman", "gruneisen_parameter": 1.73, "slope_cm-1_per_GPa": 3.3, "kinetic_energy_and_motion": "O 81%; turns SiO₄ groups"}, {"frequency_cm-1": 248, "symmetry": "Au", "allowed_in": "neither Raman nor infrared", "gruneisen_parameter": 1.21, "slope_cm-1_per_GPa": 2.3, "kinetic_energy_and_motion": "Mg 78%, O 20%"}, {"frequency_cm-1": 256, "symmetry": "B2g", "allowed_in": "Raman", "gruneisen_parameter": 1.39, "slope_cm-1_per_GPa": 2.8, "kinetic_energy_and_motion": "Mg 43%, O 39%, Si 18%"}, {"frequency_cm-1": 276, "symmetry": "B1u", "allowed_in": "infrared", "gruneisen_parameter": 1.3, "slope_cm-1_per_GPa": 2.8, "kinetic_energy_and_motion": "Mg 82%"}, {"frequency_cm-1": 277, "symmetry": "B2u", "allowed_in": "infrared", "gruneisen_parameter": 1.34, "slope_cm-1_per_GPa": 2.9, "kinetic_energy_and_motion": "Mg 92%"}, {"frequency_cm-1": 278, "symmetry": "B3u", "allowed_in": "infrared", "gruneisen_parameter": 1.67, "slope_cm-1_per_GPa": 3.6, "kinetic_energy_and_motion": "Mg 85%"}, {"frequency_cm-1": 290, "symmetry": "B1g", "allowed_in": "Raman", "gruneisen_parameter": 0.87, "slope_cm-1_per_GPa": 1.9, "kinetic_energy_and_motion": "O 81%; turns SiO₄ groups"}, {"frequency_cm-1": 291, "symmetry": "B2u", "allowed_in": "infrared", "gruneisen_parameter": 1.69, "slope_cm-1_per_GPa": 3.8, "kinetic_energy_and_motion": "Mg 78%"}, {"frequency_cm-1": 291, "symmetry": "B3u", "allowed_in": "infrared", "gruneisen_parameter": 1.58, "slope_cm-1_per_GPa": 3.6, "kinetic_energy_and_motion": "Mg 75%; stretches Mg–O"}, {"frequency_cm-1": 294, "symmetry": "Au", "allowed_in": "neither Raman nor infrared", "gruneisen_parameter": 1.89, "slope_cm-1_per_GPa": 4.3, "kinetic_energy_and_motion": "Mg 53%, O 44%; stretches Mg–O"}, {"frequency_cm-1": 295, "symmetry": "B1u", "allowed_in": "infrared", "gruneisen_parameter": 1.59, "slope_cm-1_per_GPa": 3.6, "kinetic_energy_and_motion": "Mg 80%, O 19%"}, {"frequency_cm-1": 308, "symmetry": "B2u", "allowed_in": "infrared", "gruneisen_parameter": 2.23, "slope_cm-1_per_GPa": 5.3, "kinetic_energy_and_motion": "O 80%, Mg 20%; turns SiO₄ groups"}, {"frequency_cm-1": 309, "symmetry": "Ag", "allowed_in": "Raman", "gruneisen_parameter": 2.03, "slope_cm-1_per_GPa": 4.8, "kinetic_energy_and_motion": "O 44%, Mg 43%"}, {"frequency_cm-1": 318, "symmetry": "B1g", "allowed_in": "Raman", "gruneisen_parameter": 1.5, "slope_cm-1_per_GPa": 3.7, "kinetic_energy_and_motion": "O 55%, Mg 34%"}, {"frequency_cm-1": 320, "symmetry": "B1u", "allowed_in": "infrared", "gruneisen_parameter": 1.0, "slope_cm-1_per_GPa": 2.5, "kinetic_energy_and_motion": "Mg 66%, Si 20%"}, {"frequency_cm-1": 321, "symmetry": "B2g", "allowed_in": "Raman", "gruneisen_parameter": 1.91, "slope_cm-1_per_GPa": 4.7, "kinetic_energy_and_motion": "O 56%, Mg 27%, Si 18%; shifts SiO₄ groups"}, {"frequency_cm-1": 325, "symmetry": "B3g", "allowed_in": "Raman", "gruneisen_parameter": 1.87, "slope_cm-1_per_GPa": 4.7, "kinetic_energy_and_motion": "Mg 42%, O 34%, Si 24%; stretches Mg–O"}, {"frequency_cm-1": 331, "symmetry": "Ag", "allowed_in": "Raman", "gruneisen_parameter": 1.6, "slope_cm-1_per_GPa": 4.1, "kinetic_energy_and_motion": "O 60%, Mg 37%; stretches Mg–O"}, {"frequency_cm-1": 342, "symmetry": "Au", "allowed_in": "neither Raman nor infrared", "gruneisen_parameter": 1.71, "slope_cm-1_per_GPa": 4.5, "kinetic_energy_and_motion": "Mg 50%, O 49%; stretches Mg–O"}, {"frequency_cm-1": 345, "symmetry": "Ag", "allowed_in": "Raman", "gruneisen_parameter": 1.9, "slope_cm-1_per_GPa": 5.1, "kinetic_energy_and_motion": "O 54%, Mg 43%; stretches Mg–O"}, {"frequency_cm-1": 353, "symmetry": "B3u", "allowed_in": "infrared", "gruneisen_parameter": 2.16, "slope_cm-1_per_GPa": 5.9, "kinetic_energy_and_motion": "Mg 55%, O 45%; stretches Mg–O"}, {"frequency_cm-1": 358, "symmetry": "B2g", "allowed_in": "Raman", "gruneisen_parameter": 1.51, "slope_cm-1_per_GPa": 4.2, "kinetic_energy_and_motion": "O 98%; turns SiO₄ groups"}, {"frequency_cm-1": 369, "symmetry": "B3g", "allowed_in": "Raman", "gruneisen_parameter": 1.18, "slope_cm-1_per_GPa": 3.4, "kinetic_energy_and_motion": "O 100%; turns SiO₄ groups"}, {"frequency_cm-1": 378, "symmetry": "B1g", "allowed_in": "Raman", "gruneisen_parameter": 1.64, "slope_cm-1_per_GPa": 4.8, "kinetic_energy_and_motion": "O 71%, Mg 28%; turns SiO₄ groups"}, {"frequency_cm-1": 383, "symmetry": "Au", "allowed_in": "neither Raman nor infrared", "gruneisen_parameter": 1.74, "slope_cm-1_per_GPa": 5.1, "kinetic_energy_and_motion": "O 75%, Mg 24%; turns SiO₄ groups"}, {"frequency_cm-1": 384, "symmetry": "B1u", "allowed_in": "infrared", "gruneisen_parameter": 2.03, "slope_cm-1_per_GPa": 6.0, "kinetic_energy_and_motion": "O 70%, Mg 29%; turns SiO₄ groups"}, {"frequency_cm-1": 386, "symmetry": "B2g", "allowed_in": "Raman", "gruneisen_parameter": 0.85, "slope_cm-1_per_GPa": 2.5, "kinetic_energy_and_motion": "Mg 71%, O 16%"}, {"frequency_cm-1": 397, "symmetry": "B3u", "allowed_in": "infrared", "gruneisen_parameter": 1.17, "slope_cm-1_per_GPa": 3.6, "kinetic_energy_and_motion": "Mg 57%, O 42%"}, {"frequency_cm-1": 405, "symmetry": "B1u", "allowed_in": "infrared", "gruneisen_parameter": 1.34, "slope_cm-1_per_GPa": 4.2, "kinetic_energy_and_motion": "Mg 52%, O 47%; stretches Mg–O"}, {"frequency_cm-1": 412, "symmetry": "B2u", "allowed_in": "infrared", "gruneisen_parameter": 2.01, "slope_cm-1_per_GPa": 6.4, "kinetic_energy_and_motion": "O 85%, Mg 15%; turns SiO₄ groups"}, {"frequency_cm-1": 416, "symmetry": "B1g", "allowed_in": "Raman", "gruneisen_parameter": 1.2, "slope_cm-1_per_GPa": 3.9, "kinetic_energy_and_motion": "O 98%; bends SiO₄ groups"}, {"frequency_cm-1": 420, "symmetry": "B2u", "allowed_in": "infrared", "gruneisen_parameter": 1.46, "slope_cm-1_per_GPa": 4.7, "kinetic_energy_and_motion": "Mg 66%, O 30%; stretches Mg–O"}, {"frequency_cm-1": 421, "symmetry": "B3u", "allowed_in": "infrared", "gruneisen_parameter": 1.49, "slope_cm-1_per_GPa": 4.8, "kinetic_energy_and_motion": "O 55%, Mg 43%; stretches Mg–O"}, {"frequency_cm-1": 426, "symmetry": "Ag", "allowed_in": "Raman", "gruneisen_parameter": 1.71, "slope_cm-1_per_GPa": 5.6, "kinetic_energy_and_motion": "O 85%; bends SiO₄ groups"}, {"frequency_cm-1": 427, "symmetry": "Au", "allowed_in": "neither Raman nor infrared", "gruneisen_parameter": 1.63, "slope_cm-1_per_GPa": 5.4, "kinetic_energy_and_motion": "Mg 69%, O 29%; stretches Mg–O"}, {"frequency_cm-1": 439, "symmetry": "B2g", "allowed_in": "Raman", "gruneisen_parameter": 1.41, "slope_cm-1_per_GPa": 4.8, "kinetic_energy_and_motion": "O 83%, Mg 16%; bends SiO₄ groups"}, {"frequency_cm-1": 444, "symmetry": "B3g", "allowed_in": "Raman", "gruneisen_parameter": 1.53, "slope_cm-1_per_GPa": 5.2, "kinetic_energy_and_motion": "O 96%; bends SiO₄ groups"}, {"frequency_cm-1": 459, "symmetry": "B3u", "allowed_in": "infrared", "gruneisen_parameter": 1.32, "slope_cm-1_per_GPa": 4.7, "kinetic_energy_and_motion": "Mg 55%, O 45%; stretches Mg–O"}, {"frequency_cm-1": 475, "symmetry": "B1u", "allowed_in": "infrared", "gruneisen_parameter": 1.42, "slope_cm-1_per_GPa": 5.2, "kinetic_energy_and_motion": "O 58%, Mg 32%; stretches Mg–O"}, {"frequency_cm-1": 478, "symmetry": "B2u", "allowed_in": "infrared", "gruneisen_parameter": 0.85, "slope_cm-1_per_GPa": 3.1, "kinetic_energy_and_motion": "O 81%; bends SiO₄ groups"}, {"frequency_cm-1": 480, "symmetry": "Au", "allowed_in": "neither Raman nor infrared", "gruneisen_parameter": 0.95, "slope_cm-1_per_GPa": 3.5, "kinetic_energy_and_motion": "O 78%, Mg 20%; bends SiO₄ groups"}, {"frequency_cm-1": 506, "symmetry": "B1u", "allowed_in": "infrared", "gruneisen_parameter": 1.12, "slope_cm-1_per_GPa": 4.4, "kinetic_energy_and_motion": "Mg 50%, O 49%; stretches Mg–O"}, {"frequency_cm-1": 506, "symmetry": "B2u", "allowed_in": "infrared", "gruneisen_parameter": 0.73, "slope_cm-1_per_GPa": 2.8, "kinetic_energy_and_motion": "O 81%; bends SiO₄ groups"}, {"frequency_cm-1": 508, "symmetry": "B3u", "allowed_in": "infrared", "gruneisen_parameter": 0.85, "slope_cm-1_per_GPa": 3.3, "kinetic_energy_and_motion": "O 63%, Mg 31%; bends SiO₄ groups"}, {"frequency_cm-1": 513, "symmetry": "Au", "allowed_in": "neither Raman nor infrared", "gruneisen_parameter": 0.73, "slope_cm-1_per_GPa": 2.9, "kinetic_energy_and_motion": "O 76%, Si 16%; bends SiO₄ groups"}, {"frequency_cm-1": 529, "symmetry": "B3u", "allowed_in": "infrared", "gruneisen_parameter": 0.96, "slope_cm-1_per_GPa": 3.9, "kinetic_energy_and_motion": "O 65%, Si 18%, Mg 17%; bends SiO₄ groups"}, {"frequency_cm-1": 532, "symmetry": "B1u", "allowed_in": "infrared", "gruneisen_parameter": 0.83, "slope_cm-1_per_GPa": 3.4, "kinetic_energy_and_motion": "O 72%, Mg 25%; bends SiO₄ groups"}, {"frequency_cm-1": 544, "symmetry": "Ag", "allowed_in": "Raman", "gruneisen_parameter": 0.47, "slope_cm-1_per_GPa": 1.9, "kinetic_energy_and_motion": "O 83%, Si 16%; bends SiO₄ groups"}, {"frequency_cm-1": 580, "symmetry": "B2g", "allowed_in": "Raman", "gruneisen_parameter": 0.73, "slope_cm-1_per_GPa": 3.3, "kinetic_energy_and_motion": "O 82%; bends SiO₄ groups"}, {"frequency_cm-1": 585, "symmetry": "B3g", "allowed_in": "Raman", "gruneisen_parameter": 0.5, "slope_cm-1_per_GPa": 2.3, "kinetic_energy_and_motion": "O 88%; bends SiO₄ groups"}, {"frequency_cm-1": 590, "symmetry": "B1g", "allowed_in": "Raman", "gruneisen_parameter": 0.58, "slope_cm-1_per_GPa": 2.6, "kinetic_energy_and_motion": "O 86%; bends SiO₄ groups"}, {"frequency_cm-1": 604, "symmetry": "B1u", "allowed_in": "infrared", "gruneisen_parameter": 0.58, "slope_cm-1_per_GPa": 2.7, "kinetic_energy_and_motion": "O 64%, Si 28%; bends SiO₄ groups"}, {"frequency_cm-1": 607, "symmetry": "Ag", "allowed_in": "Raman", "gruneisen_parameter": 0.73, "slope_cm-1_per_GPa": 3.4, "kinetic_energy_and_motion": "O 74%, Si 25%; bends SiO₄ groups"}, {"frequency_cm-1": 626, "symmetry": "B3u", "allowed_in": "infrared", "gruneisen_parameter": 0.7, "slope_cm-1_per_GPa": 3.4, "kinetic_energy_and_motion": "O 64%, Si 23%; bends SiO₄ groups"}, {"frequency_cm-1": 630, "symmetry": "B2g", "allowed_in": "Raman", "gruneisen_parameter": 0.77, "slope_cm-1_per_GPa": 3.8, "kinetic_energy_and_motion": "O 70%, Si 22%; bends SiO₄ groups"}, {"frequency_cm-1": 825, "symmetry": "Ag", "allowed_in": "Raman", "gruneisen_parameter": 0.55, "slope_cm-1_per_GPa": 3.5, "kinetic_energy_and_motion": "O 84%, Si 16%; stretches Si–O"}, {"frequency_cm-1": 835, "symmetry": "B3u", "allowed_in": "infrared", "gruneisen_parameter": 0.56, "slope_cm-1_per_GPa": 3.6, "kinetic_energy_and_motion": "O 93%; stretches Si–O"}, {"frequency_cm-1": 836, "symmetry": "B1u", "allowed_in": "infrared", "gruneisen_parameter": 0.55, "slope_cm-1_per_GPa": 3.5, "kinetic_energy_and_motion": "O 98%; stretches Si–O symmetrically"}, {"frequency_cm-1": 838, "symmetry": "B2g", "allowed_in": "Raman", "gruneisen_parameter": 0.56, "slope_cm-1_per_GPa": 3.6, "kinetic_energy_and_motion": "O 84%, Si 16%; stretches Si–O"}, {"frequency_cm-1": 856, "symmetry": "Ag", "allowed_in": "Raman", "gruneisen_parameter": 0.51, "slope_cm-1_per_GPa": 3.4, "kinetic_energy_and_motion": "O 74%, Si 26%; stretches Si–O"}, {"frequency_cm-1": 865, "symmetry": "B2g", "allowed_in": "Raman", "gruneisen_parameter": 0.53, "slope_cm-1_per_GPa": 3.5, "kinetic_energy_and_motion": "O 72%, Si 27%; stretches Si–O"}, {"frequency_cm-1": 873, "symmetry": "B3u", "allowed_in": "infrared", "gruneisen_parameter": 0.49, "slope_cm-1_per_GPa": 3.3, "kinetic_energy_and_motion": "O 64%, Si 34%; stretches Si–O antisymmetrically"}, {"frequency_cm-1": 876, "symmetry": "B2u", "allowed_in": "infrared", "gruneisen_parameter": 0.49, "slope_cm-1_per_GPa": 3.3, "kinetic_energy_and_motion": "O 59%, Si 41%; stretches Si–O antisymmetrically"}, {"frequency_cm-1": 884, "symmetry": "B3g", "allowed_in": "Raman", "gruneisen_parameter": 0.48, "slope_cm-1_per_GPa": 3.3, "kinetic_energy_and_motion": "O 56%, Si 44%; stretches Si–O antisymmetrically"}, {"frequency_cm-1": 911, "symmetry": "Au", "allowed_in": "neither Raman nor infrared", "gruneisen_parameter": 0.45, "slope_cm-1_per_GPa": 3.1, "kinetic_energy_and_motion": "O 56%, Si 42%; stretches Si–O antisymmetrically"}, {"frequency_cm-1": 922, "symmetry": "B1g", "allowed_in": "Raman", "gruneisen_parameter": 0.44, "slope_cm-1_per_GPa": 3.1, "kinetic_energy_and_motion": "O 54%, Si 45%; stretches Si–O antisymmetrically"}, {"frequency_cm-1": 960, "symmetry": "B1u", "allowed_in": "infrared", "gruneisen_parameter": 0.56, "slope_cm-1_per_GPa": 4.1, "kinetic_energy_and_motion": "O 56%, Si 42%; stretches Si–O antisymmetrically"}, {"frequency_cm-1": 966, "symmetry": "Ag", "allowed_in": "Raman", "gruneisen_parameter": 0.71, "slope_cm-1_per_GPa": 5.3, "kinetic_energy_and_motion": "O 57%, Si 43%; stretches Si–O antisymmetrically"}, {"frequency_cm-1": 977, "symmetry": "B2g", "allowed_in": "Raman", "gruneisen_parameter": 0.69, "slope_cm-1_per_GPa": 5.2, "kinetic_energy_and_motion": "O 57%, Si 43%; stretches Si–O antisymmetrically"}, {"frequency_cm-1": 977, "symmetry": "B1u", "allowed_in": "infrared", "gruneisen_parameter": 0.62, "slope_cm-1_per_GPa": 4.7, "kinetic_energy_and_motion": "O 55%, Si 43%; stretches Si–O antisymmetrically"}, {"frequency_cm-1": 986, "symmetry": "B3u", "allowed_in": "infrared", "gruneisen_parameter": 0.68, "slope_cm-1_per_GPa": 5.2, "kinetic_energy_and_motion": "O 53%, Si 47%; stretches Si–O antisymmetrically"}], "bulk_modulus_GPa": 130, "percent_change_of_axes_for_1_percent_of_volume": {"a": 0.43, "b": 0.34, "c": 0.22}}, "measured": ["The measured highest infrared-active phonon that isn't an LO mode is 987 cm⁻¹, by infrared reflectivity, on a single crystal (quoted by Méheut et al., arXiv:2609.03486, 2026).", "A measured frequency includes anharmonicity, which a harmonic one leaves out, and a mode that the measurement doesn't see can lie higher.", "Measured: bulk modulus 128 GPa (forsterite, adiabatic).", "Measured: bulk modulus 129 GPa (olivine, adiabatic).", "Measured: bulk modulus 128.2 GPa (forsterite, adiabatic)."], "ground_state": {"method": "r²SCAN", "program": "our DFT code", "energy_above_hull_meV_per_atom": 0, "magnetic_order": "none"}, "notes_on_the_results": {"notes": ["A separate calculation of its harmonic spectrum, by frozen waves, found no imaginary mode at its own wavevectors.", "The remaining notes are on the crystal's structure and ground state.", "Only estimates put some other structures of this formula higher, so one may still be lower. They rest partly on a stored DFT result in ABINIT's r²SCAN, shifted by a fit to the scale of our DFT code's r²SCAN, and partly on structures that a learned potential relaxed, and DFT didn't."]}, "run_times": {"this_property": ["Our DFT code, r²SCAN relaxation in a fixed cell, 6 runs (28 atoms, 140 k-points): from 15 s (2 steps) to 23 s (5 steps) on 16 vCPUs (AMD EPYC), summing to 1.8 min.", "Our DFT code, r²SCAN DFPT Γ-point phonons with their ground state, 3 runs (28 atoms, 36 k-points): 41 to 50 s each on 16 vCPUs (AMD EPYC), summing to 2.2 min.", "Together these used 64 vCPU-minutes."]}}